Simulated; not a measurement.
{"formula": "C16H13NO7Zn", "space_group": "P-1", "property": "band gap", "method": {"name": "HSE06, without phonons or spin–orbit coupling, but for the values that name the coupling", "program": "dft", "known_error": "In our tests on 150 semiconductors to which it gave 1 to 4 eV, HSE06 missed the measured gap by 0.3 eV on average, and was up to about 1 eV too narrow in ionic ones."}, "notes": ["HSE06's band edges were sought on its k-mesh, at points where the ground state's bands lie at or near their edges, and where its own levels pointed to a narrower gap. So a place that symmetry doesn't fix is usually taken from those bands, and is only rough.", "Coordinates of k are in the reciprocal axes of the conventional cell."], "values": {"band_gap_eV": 3.6, "gap_type": "indirect", "valence_top_at": "zone-boundary point k = (0.5, 0, −0.5)", "conduction_bottom_at": "near k = (0.23, −0.14, 0.04)", "least_direct_gap_eV": 3.66, "least_direct_gap_at": "zone-boundary point k = (0.5, 0, 0)", "band_gap_with_spin_orbit_eV": 3.61}, "structure": {"cell": {"a": 7.724, "b": 9.699, "c": 10.425, "alpha": 98.03, "beta": 94.03, "gamma": 113.55}, "sites": [["N", "2i", 0.1599, 0.3942, 0.1984], ["H", "2i", 0.0442, 0.5294, 0.3059], ["H", "2i", 0.0649, 0.1054, 0.8999], ["H", "2i", 0.1113, 0.8792, 0.2775], ["H", "2i", 0.1614, 0.1133, 0.7731], ["H", "2i", 0.1494, 0.6035, 0.1705], ["H", "2i", 0.1582, 0.4379, 0.5354], ["H", "2i", 0.2793, 0.9564, 0.0592], ["H", "2i", 0.2633, 0.4444, 0.8806], ["H", "2i", 0.3322, 0.9756, 0.3381], ["H", "2i", 0.3218, 0.2081, 0.2555], ["H", "2i", 0.4091, 0.6799, 0.2969], ["H", "2i", 0.4497, 0.1089, 0.8753], ["H", "2i", 0.4552, 0.3586, 0.9666], ["Zn", "2i", 0.1654, 0.8898, 0.5266], ["C", "2i", 0.0517, 0.2555, 0.1174], ["C", "2i", 0.0647, 0.4984, 0.2047], ["C", "2i", 0.1186, 0.5935, 0.8839], ["C", "2i", 0.1249, 0.7362, 0.934], ["C", "2i", 0.244, 0.1996, 0.5644], ["C", "2i", 0.2783, 0.8461, 0.0209], ["C", "2i", 0.2679, 0.5558, 0.9195], ["C", "2i", 0.296, 0.4721, 0.5925], ["C", "2i", 0.3421, 0.4373, 0.2656], ["C", "2i", 0.3409, 0.7429, 0.6142], ["C", "2i", 0.3634, 0.3638, 0.6169], ["C", "2i", 0.4098, 0.328, 0.2897], ["C", "2i", 0.4238, 0.6659, 0.0052], ["C", "2i", 0.4289, 0.809, 0.0561], ["C", "2i", 0.4101, 0.626, 0.6411], ["C", "2i", 0.4574, 0.5921, 0.312], ["O", "2i", 0.0843, 0.153, 0.8225], ["O", "2i", 0.1114, 0.1625, 0.4716], ["O", "2i", 0.0975, 0.1481, 0.0916], ["O", "2i", 0.1658, 0.6969, 0.5667], ["O", "2i", 0.2157, 0.8842, 0.3423], ["O", "2i", 0.2842, 0.1027, 0.6169], ["O", "2i", 0.4499, 0.8827, 0.635]], "relaxed_in": "r²SCAN+rVV10", "starting_structure": "a measured one from the Crystallography Open Database"}, "ground_state": {"method": "r²SCAN+rVV10", "program": "dft", "energy_above_hull_meV_per_atom": 160, "band_gap_eV": 2.86, "magnetic_order": "none"}, "notes_on_the_results": {"notes": ["The gap with spin–orbit coupling is HSE06's, plus the 0.01 eV that the coupling adds to the gap in r²SCAN on this structure.", "The remaining notes are on the crystal's structure and ground state.", "Its volume ends 6% smaller than in the measured structure from which it began. The calculation leaves out thermal and zero-point expansion."]}, "run_times": {"this_property": ["HSE06 single point with band energies (76 atoms, 18 k-points, bands at 7 k-points): 1.8 min on 32 vCPUs (Intel Xeon).", "r²SCAN single point, 2 runs (76 atoms): 10 s (18 k-points) and 21 s (60 k-points) on 16 vCPUs (AMD EPYC).", "r²SCAN single point with band energies, 2 runs (76 atoms, 18 k-points): 27 s (bands at 59 k-points) and 30 s (bands at 66 k-points) on 16 vCPUs (AMD EPYC).", "r²SCAN+SOC single point with band energies (76 atoms, 18 k-points, with a search for the band edges over many further k-points): 44 s on 16 vCPUs (AMD EPYC).", "Together these used 91 vCPU-minutes.", "Of these, the runs added for a study of the band edges with spin–orbit coupling (methods run: r²SCAN, r²SCAN+SOC) used 35 vCPU-minutes.", "A calculation may also rest on runs that weren't added for it."]}}